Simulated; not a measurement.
{"formula": "Zr3PdPt2ZnGa2", "space_group": "Amm2", "property": "plasma frequency and Fermi velocity", "method": {"name": "r²SCAN", "program": "The DFT code and BoltzTraP2 26.3.1", "known_error": "In our tests on 28 metals, its plasma frequencies missed the measured ones by 13% in the median and were mostly too high, most of all in the magnets Fe and FeSn, at 1.7 and 2.6 times the measured."}, "notes": ["BoltzTraP2 interpolated the bands from 228 irreducible k-points. The sums over the Fermi surface are at 300 K, without spin–orbit coupling. The plasma frequency is Drude's, unscreened. All electrons are taken to have one mean free path λ, which isn't calculated. Correlations that make electrons heavier are left out."], "caution": "Some of these results are doubtful; see the notes after them.", "values": {"plasma_frequency_eV": 3.28, "rms_fermi_velocity_1e5_m_per_s": 4.88, "resistivity_times_mean_free_path_1e-16_ohm_m2": 24.8, "lowest_plasma_frequency_eV": 1.01, "highest_plasma_frequency_eV": 5.38, "resistivity_times_mean_free_path_along_best_axis_1e-16_ohm_m2": 9.89, "resistivity_times_mean_free_path_along_worst_axis_1e-16_ohm_m2": 155}, "structure": {"cell": {"a": 3.453, "b": 12.543, "c": 7.242}, "sites": [["Zr", "2a", 0, 0, 0], ["Zr", "4d", 0, 0.1963, 0.3953], ["Pd", "2a", 0, 0, 0.6013], ["Pt", "4e", 0.5, 0.1677, 0.0956], ["Zn", "2b", 0.5, 0, 0.3283], ["Ga", "4e", 0.5, 0.133, 0.7293]], "relaxed_in": "r²SCAN", "starting_structure": "a calculated one from the Open Quantum Materials Database"}, "ground_state": {"method": "r²SCAN", "program": "dft", "energy_above_hull_meV_per_atom": 0, "magnetic_order": "none"}, "notes_on_the_results": {"notes": ["The plasma frequency is 5.38 eV along a, 1.51 along c and 1.01 along b, with a root mean square of 3.28. On their own k-mesh, these sums have 0.30 states per eV and atom at the Fermi level.", "The resistivity times λ is 9.89 × 10⁻¹⁶ Ω m² along a, 74.8 along c and 155 along b, with a harmonic mean of 24.8.", "Its free electrons move almost only along one direction. Such a metal often opens a gap by a Peierls distortion, which needs a larger cell or less symmetry than the relaxation allows."]}, "run_times": {"this_property": ["r²SCAN single point with band energies (9 atoms, 288 k-points, bands at 92 k-points): 22 s on 4 vCPUs (AMD EPYC).", "r²SCAN single point with band energies, 2 runs (9 atoms, 288 k-points): 18 s (bands at 228 k-points) and 26 s (bands at 320 k-points) on 16 vCPUs (AMD EPYC).", "BoltzTraP2, band interpolation and Boltzmann transport, 2 runs (9 atoms, 5 bands): 7 s (92 irreducible k-points) and 8 s (228 irreducible k-points) on 4 vCPUs (AMD EPYC).", "Together these used 14 vCPU-minutes."]}}